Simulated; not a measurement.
{"formula": "MnZrSe3", "space_group": "P2_1/m", "property": "altermagnetism and spin splitting", "method": {"name": "r²SCAN+rVV10", "program": "dft", "known_error": "Its classing of a given order agreed with a second analysis for all 137 antiferromagnets in our tests, so it is as sure as the calculated order and structure."}, "notes": ["These values belong to the calculated collinear order, which may well not be the real one, and another order would have others.", "In the calculated order, spins are opposed in all of the Mn–Mn pairs at 3.43 Å and in none at 3.81 Å. The real crystal's pattern can be another.", "The remaining notes are on the crystal's structure and ground state.", "A non-collinear magnetic order, of which none was calculated, may be lower.", "Without a U, the gap in r²SCAN+rVV10 of a compound with moments on an open d shell can be several times too narrow.", "r²SCAN+rVV10 can choose the wrong magnetic order, or give one to a crystal that really has none."], "caution": "The crystal's structure or ground state is in some doubt; see the notes after the results.", "structure": {"cell": {"a": 6.672, "b": 3.812, "c": 9.355, "beta": 101.24}, "sites": [["Mn", "2e", 0.2052, 0.25, 0.4767], ["Zr", "2e", 0.358, 0.25, 0.8348], ["Se", "2e", -0.0184, 0.25, 0.6782], ["Se", "2e", 0.5347, 0.25, 0.3462], ["Se", "2e", 0.7429, 0.25, -0.007]], "relaxed_in": "r²SCAN+rVV10", "starting_structure": "a calculated one from the Alexandria database"}, "values": {"is_altermagnet": false, "largest_spin_moment_within_a_sphere_μB": 4.25}, "ground_state": {"method": "r²SCAN+rVV10", "program": "dft", "energy_above_hull_meV_per_atom": 39, "magnetic_order": "antiferromagnetic"}, "notes_on_the_results": {"notes": ["It isn't an altermagnet, since an inversion takes one spin's atoms to the other's, which makes the two spins' bands the same at every k-point. None of the orders that were searched is one.", "The remaining notes are on the crystal's structure and ground state.", "The crystal's relaxation moved far from the starting structure."]}}